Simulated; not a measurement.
{"formula": "Ti4CON2", "space_group": "P2/m", "property": "optical response and colour of a metal", "method": {"name": "r²SCAN", "program": "dft", "known_error": "In our tests on 21 metals, its reflectance near 633 nm missed the measured one by 4 percentage points in the median, but by 19 to 28 in copper, TiN and AuAl₂, and in an earlier test by 38 in VN."}, "notes": ["The spectrum is that of independent particles, without local fields or spin–orbit coupling. The free electrons' damping isn't calculated, but taken as 0.1 eV. The transitions between bands are smeared by 0.1 eV, and their lifetimes, which would smooth peaks and dips, are left out.", "A reflectance is a flat surface's at normal incidence, and the colour is that of its mirror reflection in daylight. They and ε are means over polarisations. The film is free-standing and has that mean ε, and the sunlight is AM1.5G. The sphere is far smaller than the wavelength, and a value for a range is a mean over photon energy.", "The lowest plasmon is taken as the first energy at which ε₁ rises through zero with an ε₂ under 2, or under 5 if that zero is sharp. The strongest peak of energy loss can lie far higher. Over 8 eV ε₁ often grazes zero, so the plasmon can be many eV wide, and another zero could have counted. Its energy hasn't been tested against measurement."], "values": {"unscreened_plasma_energy_of_free_electrons_eV": 5.23, "least_unscreened_plasma_energy_over_polarisations_eV": 4.03, "polarisation_of_plasmon_and_onset": "in the direction in which the crystal conducts best", "lowest_plasmon_eV": 12.53, "interband_onset_eV": null, "reflectance_percent": {"450 nm": 32, "550 nm": 52, "633 nm": 67, "650 nm": 69}, "permittivity_at_633_nm": {"ε1": -8.1, "ε2": 9.3}, "interband_ε2": {"0.5 eV": 60, "0.75 eV": 32, "1 eV": 23, "1.25 eV": 24, "1.5 eV": 16, "2 eV": 8.5, "3 eV": 5.6, "5 eV": 7.3}, "plasmonic_quality_−ε1/ε2_at_633_nm": 0.87, "colour_CIELAB": {"L*": 78, "a*": 4, "b*": 24, "C*": 24}, "sunlight_absorbed_by_an_opaque_piece_percent": 36, "daylight_through_a_10_nm_film_percent": 48, "width_of_hyperbolic_range_eV": 0.0, "absorption_of_a_small_sphere_in_water_um2_per_um3": {"400 to 700 nm": 32, "700 to 1350 nm": 4.2}, "mean_interband_ε2_from_800_to_2500_nm": 29}, "structure": {"cell": {"a": 5.213, "b": 3.011, "c": 5.25, "beta": 109.44}, "sites": [["Ti", "2m", 0.2641, 0, 0.7689], ["Ti", "2n", 0.2546, 0.5, 0.2404], ["C", "1a", 0, 0, 0], ["O", "1f", 0, 0.5, 0.5], ["N", "1e", 0.5, 0.5, 0], ["N", "1g", 0.5, 0, 0.5]], "relaxed_in": "r²SCAN", "starting_structure": "a calculated one from the Alexandria database"}, "ground_state": {"method": "r²SCAN", "program": "dft", "energy_above_hull_meV_per_atom": 17, "magnetic_order": "none"}, "notes_on_the_results": {"notes": ["The free electrons' plasma energy is 5.23 eV (6.2 along b, 5.3 at 9° from a and 4.0 nearly perpendicular to the ab plane). The plasmon is given for light polarised in the direction in which the crystal conducts best. That polarisation's ε₁ first rises through zero at 2.63 eV, but with an ε₂ of 5.3 that is too damped to count as a plasmon. The lowest zero that is sharp, or has little loss, is the plasmon at 12.53 eV.", "Up to 8 eV, the mean ε₂ of the transitions between bands has local peaks of 7.4 at 3.8 eV and 8.4 at 6.3 eV. For light polarised in the direction in which the crystal conducts best, the ε₂ of the transitions between bands is already over 1 at 0.3 eV, the lowest energy that is looked at, so no onset is given. A clear window, in which it stays under 1 just above the plasmon, is looked for only where the plasmon lies under 5 eV.", "At 633 nm, depending on the polarisation, the reflectance runs from 63 to 71%, a contrast of 8 points.", "Between 0.5 and 5 eV, a small sphere of it in water absorbs with its most prominent peak at 2.44 eV, where its cross-section for each volume is 42 μm² per μm³ and ε is −2.3 + 4.4i for the polarisation that absorbs most. The sphere's plasmon needs ε₁ near −3.5 and a small ε₂.", "From 0.80 eV to 1.29 eV, ε₁ is negative for one polarisation and positive for another, and that is the widest of several such stretches. But to count as hyperbolic it has to be larger in size than ε₂ in both, and no such range is 0.05 eV wide. Within that stretch it comes nearest at 1.00 eV, where ε is −42 + 17i along b and 16 + 27i nearly perpendicular to the ab plane."]}, "run_times": {"this_property": ["r²SCAN single point with independent-particle optics (8 atoms, 686 k-points, 84 bands, k·p interpolation between the k-points): 72 s on 4 vCPUs (AMD EPYC)."]}}